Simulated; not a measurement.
{"formula": "MnCo2NiN", "space_group": "P4/mmm", "property": "relaxed structure and formation energy", "method": {"name": "r²SCAN", "program": "dft", "known_error": "On magnetic metals in our tests, it missed measured formation enthalpies by 0.08 eV per atom and volumes by 2% on average. Its competing phases and elements may have used any of our builds. Put on one zero, their energies agreed within 0.13 meV per atom in nine of ten, but about one magnetic run in fifty ended in another state."}, "notes": ["A learned potential took the relaxation's first steps, and DFT finished it. No distortion of lower symmetry was looked for, except any that an order of spins or orbitals brings, so the crystal may be unstable against one.", "The hull is built from a list of measured and predicted phases of these elements, in the same method. Most of those were relaxed by a learned potential and then loosely by DFT, which in a few left the potential's cell as it was.", "In our tests the cohesive energies of 22 transition metals missed by 0.4 eV per atom on average, and a compound carries its elements' errors in proportion.", "The states at the Fermi level are averaged over about 0.1 eV.", "Our list of phases has no other structure of this formula, so none was compared.", "r²SCAN can give a metal moments that are too large, or that the real one lacks, and can choose the wrong order."], "values": {"formation_energy_eV_per_atom": -0.114, "energy_above_hull_meV_per_atom": 135, "cohesive_energy_eV_per_atom": 4.54, "band_gap_eV": 0.0, "states_at_fermi_level_per_eV_per_atom": 0.57, "unenhanced_sommerfeld_coefficient_mJ_per_K2_per_mol_of_atoms": 1.33, "density_g_per_cm3": 7.68, "volume_Å3_per_atom": 10.61, "magnetic_order": "ferromagnetic", "kind_of_order_is_decided_in_this_method": true, "net_moment_μB_per_formula_unit": 7.4, "dimensions_of_bonding": 3, "is_polar": false, "nearest_neighbours_Å": {"Co–N": 1.85, "Mn–N": 1.95, "Mn–Ni": 2.61}, "neighbours": {"Mn": "2 N at 1.95 Å (180° apart), 4 Ni at 2.61 Å and 8 Co at 2.68 Å", "Co": "2 N at 1.85 Å (180° apart), 4 Co at 2.61 Å, 4 Mn at 2.68 Å and 4 Ni at 2.68 Å", "Ni": "4 Mn at 2.61 Å and 8 Co at 2.68 Å [cuboctahedron]", "N": "4 Co at 1.85 Å and 2 Mn at 1.95 Å [NCo₄Mn₂ octahedron]"}, "shortest_distances_of_other_pairs_Å": {"Mn–Mn": 3.69, "Ni–Ni": 3.69}, "lowest_mixture_of_other_formulas": [{"formula": "Co3Ni", "space_group": "P6_3/mmc", "share_of_atoms": 0.4, "formation_energy_eV_per_atom": -0.021, "structure_is_from": "the Materials Project"}, {"formula": "MnN", "space_group": "Fm-3m", "share_of_atoms": 0.4, "formation_energy_eV_per_atom": -0.587, "structure_is_from": "the Materials Project"}, {"formula": "CoNi", "space_group": "Pmma", "share_of_atoms": 0.2, "formation_energy_eV_per_atom": -0.024, "structure_is_from": "our own calculations"}], "energy_above_that_mixture_meV_per_atom": 135}, "structure": {"cell": {"a": 3.693, "c": 3.892}, "sites": [["Mn", "1a", 0, 0, 0], ["Co", "2e", 0, 0.5, 0.5], ["Ni", "1c", 0.5, 0.5, 0], ["N", "1b", 0, 0, 0.5]], "relaxed_in": "r²SCAN", "before_relaxation": {"source": "a calculated one from the Alexandria database", "space_group": "P4/mmm", "cell": {"a": 3.717, "c": 3.833}, "sites": [["Mn", "1a", 0, 0, 0], ["Co", "2e", 0, 0.5, 0.5], ["Ni", "1c", 0.5, 0.5, 0], ["N", "1b", 0, 0, 0.5]]}}, "notes_on_the_results": {"notes": ["The formation energy is relative to antiferromagnetic δ-Mn (lower in r²SCAN than its usual form), ferromagnetic fcc Co (lower in r²SCAN than its usual form), ferromagnetic fcc Ni and N₂ molecules."]}, "run_times": {"relaxation_and_ground_state": ["The learned potential PET-OMat, first guess at the structure, which DFT may not use (5 atoms): 7 s on 4 vCPUs (Intel Xeon).", "r²SCAN single point, 15 runs (spin-polarised): from 8 s (5 atoms, 600 k-points, light settings) to 45 s (10 atoms, 300 k-points, light settings) on 4 vCPUs (Intel Xeon), summing to 4.5 min.", "r²SCAN single point, 2 runs (spin-polarised, light settings): 6 s (10 atoms, 300 k-points) and 33 s (20 atoms, 256 k-points) on 16 vCPUs.", "r²SCAN relaxation (5 atoms, 686 k-points, spin-polarised, 6 steps): 20 s on 4 vCPUs (Intel Xeon).", "r²SCAN relaxation, 3 runs (spin-polarised): from 13 s (10 atoms, 7×7×7 k-mesh, 7 steps) to 15 s (5 atoms, 1,600 k-points, 5 steps) on 16 vCPUs, summing to 42 s.", "r²SCAN single point with band energies (5 atoms, 1,600 k-points, bands at 354 k-points, spin-polarised): 12 s on 16 vCPUs (Intel Xeon).", "Together these used 45 vCPU-minutes."]}}